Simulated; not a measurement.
{"title": "Cl* + H* → HCl(g), at two neighbouring rebonded atoms at a step's foot (Ge–Cl and Ge–H) on otherwise H-covered Si(001)-2×1 with rebonded SB steps", "sort": "recombinative desorption", "process": "epitaxy on Si from the vapour, or its doping, pretreatment or contamination", "equation": "Cl* + H* → HCl(g)", "surface": "H-covered Si(001)-2×1 with rebonded SB steps: a strip of the top layer, three dimers long, that repeats every eight surface spacings. The steps cross its dimer rows, and the lower terrace's first atoms are bonded to their edges. Each dangling bond bears H, except at the reacting site. The site is two neighbouring rebonded atoms at a step's foot (Ge and Ge), of which the first bears Cl and the second H. In the equation, * marks a group on the surface.", "series": [{"series": "recombinative desorption, as the face changes (reaction: Cl* + H* → HCl(g); crystal: Si; cover of the other sites: H; site's atoms: Ge and Ge)", "what_changes": "the face", "here": "(001)-2×1 with rebonded SB steps, at two neighbouring rebonded atoms at a step's foot (Ge–Cl and Ge–H)"}, {"series": "recombinative desorption, as the site's atoms change (reaction: Cl* + H* → HCl(g); crystal: Si; face: (001)-2×1 with rebonded SB steps; cover of the other sites: H; site: two neighbouring rebonded atoms at a step's foot)", "what_changes": "the site's atoms", "here": "at two neighbouring rebonded atoms at a step's foot (Ge–Cl and Ge–H)"}, {"series": "recombinative desorption, as the reaction changes (crystal: Si; face: (001)-2×1 with rebonded SB steps; cover of the other sites: H; site: two neighbouring rebonded atoms at a step's foot; site's atoms: Ge and Ge)", "what_changes": "the reaction", "here": "Cl* + H* → HCl(g), at two neighbouring rebonded atoms at a step's foot (Ge–Cl and Ge–H)"}, {"series": "recombinative desorption, as the cover of the other sites changes (reaction: Cl* + H* → HCl(g); crystal: Si; face: (001)-2×1 with rebonded SB steps; at two neighbouring rebonded atoms at a step's foot (Ge–Cl and Ge–H))", "what_changes": "the cover of the other sites", "here": "H"}, {"series": "recombinative desorption, as the site changes (reaction: Cl* + H* → HCl(g); crystal: Si; face: (001)-2×1 with rebonded SB steps; cover of the other sites: H; site's atoms: Ge and Ge)", "what_changes": "the site", "here": "at two neighbouring rebonded atoms at a step's foot (Ge–Cl and Ge–H)"}], "method": {"slab": "The slab has 7 atomic layers, and was built at the bulk's r²SCAN+rVV10 lattice constants. Its lowest two layers are held, as is the underside's ending of H. The top's reconstruction and cover were chosen, and weren't tested against others. For this record DFT relaxed all but the 128 held atoms of the slab's 296 (Ge₂Si₂₀₂H₉₁Cl), in a periodic cell of 15.37 by 30.75 Å at 90° (4.73 nm²) that is 22.5 Å high.", "dft": "Plane-wave PAW DFT in our DFT code, with a cutoff of 510 eV (around which the plane waves fade out), the single k-point (0.25, 0.25), Gaussian smearing of 0.02 eV and a dipole correction. Each gas is one molecule in a box, at the same cutoff. Structures were converged on r²SCAN+rVV10's own forces, to 0.03 eV/Å unless a doubt says otherwise, by our optimiser, in which a learned potential only chooses the next point. Each energy is then a single point with a search for lower electronic states, magnetic ones included. The values in HSE06-D3(BJ), rev-vdW-DF2 and RPBE are such single points on r²SCAN+rVV10's structures, and not those methods' own minima or saddles. RPBE has no dispersion term, so can put a state that dispersion binds, as it does a large adsorbed molecule, far too high.", "search": "Paths were searched with the potential PET-MAD (PET-MAD-S 1.6, learned from r²SCAN without spin), with D3(BJ) added. From 1 choice of reacting atoms it relaxed 240 poses with the bonds half made, tried to climb from 1 of them to saddles, and drove the bonds from 30 other starts, and found 30 paths, repeats included. One of the lowest paths was then tried in DFT. A path, or another reaction altogether, may exist.", "zero_point_terms": "They are harmonic, from the vibrations of 9 atoms at and around the reacting bonds, with all the others held. Each is for r²SCAN+rVV10's own states, and needn't suit a method whose value is between others."}, "known_errors": ["This sort of step missed our check against measurements. Against 6 measured barriers to the desorption of H₂ from Si, Ge and diamond, and of HCl and HBr from Ge, with zero-point terms added and the lowest of our mechanisms for each, r²SCAN+rVV10 was off by 0.33 eV on average (15% of their mean size), and too high in 4. On the same structures the error was 0.34 eV (15%) in HSE06-D3(BJ), 0.43 eV (19%) in rev-vdW-DF2, 0.49 eV (21%) in RPBE. Of 8 differences over 0.3 eV between those cases, r²SCAN+rVV10 had the right sign in 8, and was off by 0.63 eV (39%) on average. Most of the references rest on desorption peaks with an assumed prefactor, and are uncertain by about 15%. The largest misses, on diamond, are each for one mechanism. ", "In 94 random steps of this kind, a second search with two to four times the tries found a path more than 0.1 eV lower, or one with no barrier, in 6, where barriers averaged 1.0 eV. Six slower ones hadn't ended, and neither search can find a mechanism that wasn't among its routes.", "On our structures, mostly of non-metals, VASP's single points repeated 133 of r²SCAN+rVV10's barriers to 0.008 eV on average (1% of their mean size), and 159 reaction energies to 0.012 eV (1%). A finer k-mesh moved such values by under 0.01 eV on average (under 1%), and by 0.17 eV at most.", "Energies are electronic ones, extrapolated to no smearing, with no zero-point, thermal or entropy terms and no spin–orbit coupling. They hold for this slab and coverage, and the slab's size wasn't varied for this case."], "reacting_bonds": {"where_the_product's_search_began": "the two groups join and leave", "bonds_to_form": ["Cl296–H295"], "bonds_to_break": ["Ge24–H295"], "bonds_free_to_break_or_stay": ["Ge23–Cl296"]}, "outcome": "No path for this step was found, so the barrier is unknown. One search ended thus: “The path has a hump, at which no saddle was found.” The product is the lowest that a separate search with the potential found, relaxed by DFT.", "values": [{"quantity": "barrier", "definition": "No path was found.", "eV": null}, {"quantity": "reaction energy", "definition": "The energy of the products apart less that of the surface before the step. It's negative where the step releases energy. The surface after is the lowest of 3 relaxed forms.", "eV": {"r²SCAN+rVV10": 2.38, "HSE06-D3(BJ)": 2.4, "rev-vdW-DF2": 2.23, "RPBE": 1.91}, "agreement": "The slab's 3 methods with dispersion agree on the sign, and span 0.17 eV, or 7% of r²SCAN+rVV10's value. RPBE, without dispersion, has the same sign as r²SCAN+rVV10.", "zero_point_term_to_add_eV": {"r²SCAN+rVV10": -0.06}}], "states": {"about": "All of these are r²SCAN+rVV10's, unless a key names another method. An atom's number is its place in the cell, and a bonded neighbour is any atom within about 1.3 times the sum of the covalent radii, which at a saddle can be a mere contact. Energies count from the surface before the step, with any arriving gas far away. Stiff vibrations are the harmonic ones above 1300 cm⁻¹, of the atoms around the reacting bonds alone. Bader's charges are left out where their basins were doubtful, and on a slab with covalent bonds between like atoms, where their signs can mislead. Löwdin's are on another scale, and are too positive by the electrons that their orbitals miss, as their mean shows. Atoms' moments are Hirshfeld's. A slab's gap and edges are those of the whole thin slab at its k-points, surface states and underside included, so they aren't the material's own. Those points omit Γ, so they can overstate even the slab's gap, and serve only to compare states. Where a molecule has no bound empty level, its LUMO is a state of its box. The dipole is the whole cell's, and is positive where its positive end is on top.", "in_order": [{"state": "the surface before the step", "is": "a minimum", "energy_eV": 0.0, "lengths_Å": {"Cl296–H295": 3.82, "Ge24–H295": 1.54, "Ge23–Cl296": 2.19}, "stiff_vibrations_per_cm": [2070], "bonded_neighbours_Å": {"Ge23": "Cl296 2.19, Si55 2.42, Si54 2.44, Si27 2.56", "Ge24": "H295 1.54, Si55 2.42, Si56 2.43, Si28 2.55", "H295": "Ge24 1.54", "Cl296": "Ge23 2.19"}, "loewdin_charges_e": {"Ge23": 0.27, "Ge24": 0.06, "H295": -0.01, "Cl296": -0.28, "mean of all atoms": 0.04}, "gap_eV": {"r²SCAN+rVV10": 1.42, "HSE06-D3(BJ)": 1.85}, "band_edges_from_the_vacuum_eV": {"r²SCAN+rVV10": {"highest_filled": -5.37, "lowest_empty": -3.95}, "HSE06-D3(BJ)": {"highest_filled": -5.6, "lowest_empty": -3.75}}, "dipole_e_Å": 0.26}, {"state": "the surface after the step", "is": "a minimum", "bonded_neighbours_Å": {"Ge23": "Si55 2.43, Si54 2.44, Si27 2.58", "Ge24": "Si55 2.43, Si56 2.44, Si28 2.58"}, "loewdin_charges_e": {"Ge23": -0.03, "Ge24": -0.03, "mean of all atoms": 0.04}, "moments_muB": {"cell": 0.0, "Ge23": 0.52, "Ge24": -0.52}, "gap_eV": {"r²SCAN+rVV10": 1.04, "HSE06-D3(BJ)": 1.38}, "band_edges_from_the_vacuum_eV": {"r²SCAN+rVV10": {"highest_filled": -5.07, "lowest_empty": -4.03}, "HSE06-D3(BJ)": {"highest_filled": -5.23, "lowest_empty": -3.86}}, "dipole_e_Å": 0.46}, {"state": "the leaving gas", "is": "a molecule of HCl", "lengths_Å": {"Cl296–H295": 1.28}, "stiff_vibrations_per_cm": [2974], "bonded_neighbours_Å": {"H295": "Cl296 1.28", "Cl296": "H295 1.28"}, "loewdin_charges_e": {"H295": 0.28, "Cl296": -0.19, "mean of all atoms": 0.05}, "homo_lumo_gap_eV": {"r²SCAN+rVV10": 7.77, "HSE06-D3(BJ)": 8.29}}]}, "structures": {"about": "Positions in Å of the reacting groups and the atoms that hold them, with the vacuum along +z. The slab is periodic in its plane, so two bonded atoms may be printed a cell apart. The minima and saddles are r²SCAN+rVV10's.", "the surface before the step": "Ge23 7.70 10.64 13.72; Ge24 11.52 10.62 13.78; Si27 7.75 13.19 13.58; Si28 11.47 13.16 13.58; Si54 5.71 9.86 12.54; Si55 9.63 9.82 12.50; Si56 13.48 9.87 12.55; H295 11.50 10.10 15.23; Cl296 7.73 9.87 15.77", "the surface after the step": "Ge23 7.69 10.63 13.77; Ge24 11.53 10.63 13.77; Si27 7.75 13.20 13.58; Si28 11.47 13.20 13.58; Si54 5.73 9.86 12.54; Si55 9.61 9.80 12.53; Si56 13.49 9.86 12.54"}, "run_times": ["relaxations with the learned potential PET-MAD and D3(BJ) (296 atoms): 50 s on 8 vCPUs (Intel Xeon).", "search for the step's paths with the learned potential PET-MAD and D3(BJ), 2 runs (296 atoms): 1,337 to 2,527 s each on 16 vCPUs (Intel Xeon).", "r²SCAN+rVV10 relaxation in our DFT code, with the learned potential PET-MAD choosing the steps, 4 runs (294 to 296 atoms): 222 to 688 s each on 16 vCPUs (AMD EPYC, Intel Xeon).", "a run of our DFT code that needed more memory, 7 runs (294 to 296 atoms): 117 to 637 s each on 16 vCPUs (AMD EPYC, Intel Xeon).", "r²SCAN+rVV10 single point in our DFT code, with a search for lower electronic states, 5 runs (294 to 296 atoms): 210 to 2,116 s each on 32 vCPUs (AMD EPYC, Intel Xeon).", "r²SCAN+rVV10 search for saddles and their ends in our DFT code, with the learned potential PET-MAD choosing the steps, 2 runs (296 atoms): 22,324 to 24,065 s each on 16 vCPUs (AMD EPYC, Intel Xeon).", "search for the lowest product with the learned potential PET-MAD and D3(BJ) (296 atoms): 292 s on 16 vCPUs (AMD EPYC).", "r²SCAN+rVV10 relaxation of a molecule in our DFT code, with the learned potential PET-MAD choosing the steps (2 atoms): 14 s on 8 vCPUs (AMD EPYC).", "r²SCAN+rVV10 single point of a molecule in our DFT code, with a search for lower electronic states (2 atoms): 23 s on 8 vCPUs (AMD EPYC).", "rev-vdW-DF2 single point of a molecule in our DFT code, with a search for lower electronic states (2 atoms): 19 s on 8 vCPUs (AMD EPYC).", "RPBE single point of a molecule in our DFT code, with a search for lower electronic states (2 atoms): 11 s on 8 vCPUs (AMD EPYC).", "HSE06-D3(BJ) single point of a molecule in our DFT code, with a search for lower electronic states (2 atoms): 18 s on 8 vCPUs (AMD EPYC).", "rev-vdW-DF2 single point in our DFT code, with a search for lower electronic states, 2 runs (294 to 296 atoms): 158 to 250 s each on 32 vCPUs (AMD EPYC).", "RPBE single point in our DFT code, with a search for lower electronic states, 2 runs (294 to 296 atoms): 145 to 389 s each on 16 vCPUs (AMD EPYC).", "HSE06-D3(BJ) single point in our DFT code, with a search for lower electronic states (296 atoms): 49 s on one H200.", "HSE06-D3(BJ) single point in our DFT code, with a search for lower electronic states (294 atoms): 46 s on one H100.", "r²SCAN+rVV10 force constants by finite differences in our DFT code, 2 runs (294 to 296 atoms): 3,612 to 4,832 s each on 16 vCPUs (AMD EPYC, Intel Xeon).", "r²SCAN+rVV10 force constants by finite differences in our DFT code (2 atoms): 23 s on 8 vCPUs (AMD EPYC)."]}